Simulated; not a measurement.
{"formula": "InHf3F15", "space_group": "R-3c", "property": "lattice thermal conductivity", "of": {"temperature_K": 600}, "method": {"name": "the phonons' Boltzmann equation with three-phonon, four-phonon and isotope scattering, and wave-like tunnelling between branches, on forces from r²SCAN", "program": "The DFT code, phono3py 4.13 and FourPhonon 1.3, with our own scripts for the force constants", "known_error": "In our test of r²SCAN near 300 K on 7 crystals with such strongly damped phonons, it was typically a factor of 1.4 from the measured value, and mostly too low."}, "notes": ["The crystal is taken as perfectly ordered, and any mixing of its elements on one kind of site, as in a solid solution, would usually lower the conductivity, and greatly if their masses differ widely.", "The conductivity is a mean over directions, for the perfect lattice as it is at 0 K, whether or not that survives to this temperature.", "The force constants were fitted to the forces in 38 randomly displaced supercells, with Born charges found by perturbation theory with r²SCAN.", "The strongest bonds set the cubic forces' share, which says little of a loosely held atom.", "The carriers' medians are weighted by the heat that each mode carries, and that of the free path needn't be the product of the other two. These medians follow whichever modes still carry the heat, so more scattering can raise them.", "Branches are counted from the lowest at each wavevector.", "The phonons' mesh has 135 wavevectors, and a listed mode's share of the heat is that of all its equivalent wavevectors together. The modes nearest Γ also stand for the longer waves that the mesh misses, so their shares, and those of the lowest frequencies, depend on the mesh. The four-phonon rates are sampled at random, so the lifetime and share of a mode that is scattered mostly that way can be far off.", "Tunnelling between branches is in the conductivity, and is left out of the shares of the heat and of the medians.", "An element's sites are numbered in the order in which the structure lists them.", "Wavevectors q are in the reciprocal axes of the conventional cell. After ≡ comes the shortest equivalent one.", "The values leave out spin–orbit coupling.", "The remaining notes are on the crystal's structure and ground state.", "The gap of a halide in r²SCAN is typically 25 to 35% too narrow, by our tests."], "caution": "Some of these results are doubtful; see the notes after them.", "structure": {"cell": {"a": 12.065, "c": 11.078}, "sites": [["In", "6a", 0, 0, 0.25], ["Hf", "18e", 0.4302, 0, 0.25], ["F", "18e", 0.7125, 0, 0.25], ["F", "36f", 0.0505, 0.4746, 0.6239], ["F", "36f", 0.0764, 0.1594, 0.1382]], "relaxed_in": "r²SCAN", "starting_structure": "a guess, made by putting other elements into another crystal's structure, and relaxing or resizing it with learned potentials"}, "values": {"conductivity_W_per_m_K": 1.8, "conductivity_by_axis_W_per_m_K": {"a": 1.6, "b": 1.6, "c": 2.1}, "isotopically_pure_conductivity_W_per_m_K": 1.8, "conductivity_in_100_nm_grains_W_per_m_K": 1.7, "conductivity_by_axis_within_one_100_nm_grain_W_per_m_K": {"a": 1.6, "b": 1.6, "c": 1.9}, "frequency_below_which_heat_is_carried_in_100_nm_grains_cm-1": {"50%": 73, "90%": 196}, "percent_of_heat_by_the_lowest_three_branches_in_100_nm_grains": 41, "lattice_thermal_diffusivity_mm2_per_s": 0.55, "isochoric_heat_capacity_MJ_per_m3_K": 3.21, "heat_carriers": {"median_free_path_nm": 3.0, "median_speed_km_per_s": 2.3, "median_lifetime_ps": 1.3, "percent_of_heat_capacity_that_carries_half_the_heat": 1.4}, "frequency_below_which_heat_is_carried_cm-1": {"50%": 65, "90%": 190}, "percent_of_heat_by_frequency_cm-1": {"0 to 50": 36, "50 to 100": 33, "100 to 150": 14, "150 to 200": 8, "200 to 250": 3, "250 to 300": 2, "over 300": 4}, "percent_of_heat_by_branch": {"1": 18, "2": 17, "3": 9, "4": 10, "5": 4, "6": 4, "7 to 114": 38}, "modes_that_carry_the_most_heat": [{"branch": 2, "at": "q = (1/3, 0, 0)", "equivalent_wavevectors": 6, "frequency_cm-1": 34, "speed_km_per_s": 4.1, "lifetime_ps": 3.7, "percent_of_heat": 6.0}, {"branch": 1, "at": "q = (1/3, 0, 0)", "equivalent_wavevectors": 6, "frequency_cm-1": 29, "speed_km_per_s": 3.2, "lifetime_ps": 4.0, "percent_of_heat": 4.0}, {"branch": 4, "at": "q = (1/3, 0, 0)", "equivalent_wavevectors": 6, "frequency_cm-1": 51, "speed_km_per_s": 4.4, "lifetime_ps": 2.2, "percent_of_heat": 4.0}, {"branch": 4, "at": "q = (0, 1/3, 1/5)", "equivalent_wavevectors": 6, "frequency_cm-1": 56, "speed_km_per_s": 4.4, "lifetime_ps": 2.4, "percent_of_heat": 3.6}, {"branch": 1, "at": "q = (0, 1/3, 1/5)", "equivalent_wavevectors": 6, "frequency_cm-1": 38, "speed_km_per_s": 4.2, "lifetime_ps": 2.6, "percent_of_heat": 3.5}, {"branch": 3, "at": "q = (0, 0, 1/5)", "equivalent_wavevectors": 2, "frequency_cm-1": 33, "speed_km_per_s": 5.2, "lifetime_ps": 7.9, "percent_of_heat": 3.5}, {"branch": 2, "at": "q = (1/3, 0, 1/5)", "equivalent_wavevectors": 6, "frequency_cm-1": 29, "speed_km_per_s": 2.3, "lifetime_ps": 6.4, "percent_of_heat": 2.5}, {"branch": 1, "at": "q = (0, 0, 1/5)", "equivalent_wavevectors": 2, "frequency_cm-1": 22, "speed_km_per_s": 3.6, "lifetime_ps": 12, "percent_of_heat": 2.5}], "heat_capacity_weighted_anharmonic_linewidth_percent_of_frequency": 7.9, "cubic_forces_at_classical_thermal_displacements_percent_of_harmonic": 23, "four_phonon_percent_of_heat_carrying_phonons_scattering": 28, "tunnelling_percent_of_conductivity": 50}, "ground_state": {"method": "r²SCAN", "program": "dft", "energy_above_hull_meV_per_atom": 0, "magnetic_order": "none"}, "notes_on_the_results": {"notes": ["The conductivity would be 24% higher without four-phonon scattering, and unchanged in the relaxation-time approximation.", "Our own correction for the longest sound waves, which phono3py's mesh samples poorly, gives 6% of the conductivity.", "The grains' walls are taken to scatter every phonon. The conductivity in grains includes 0.88 W/(m K) of tunnelling, which was calculated again with the walls' scattering added to the modes' widths. The values by axis within one grain include tunnelling.", "Tunnelling isn't calculated again for the mean values without four-phonon scattering and with one isotope of each element, but is held at 0.89 W/(m K).", "By the fitted force constants, the lowest optical mode at Γ is 57 cm⁻¹, with 42% of its kinetic energy on Hf, 31% on In and 27% on F (15% on F3 and 10% on F2); and the lowest mode of the waves that double the cell, at q = (0, 1/2, 1) ≡ (1/2, 1/2, 0), is 21 cm⁻¹, with 57% of its kinetic energy on F (25% on F3 and 22% on F2), 32% on Hf and 11% on In. Under 40 cm⁻¹ the fit can be off by tens of cm⁻¹, and can hide a weak instability. A mode can be low because its atoms are heavy, so these shares needn't show which atom is held most loosely.", "At 600 K its phonons are strongly damped. Heat then also shifts their frequencies, which is left out, and can change the value by a third or more.", "A separate calculation of its harmonic spectrum, by frozen waves, found no imaginary mode at its own wavevectors."]}, "run_times": {"this_property": ["Drawing of randomly displaced supercells: 3 s on 4 vCPUs (AMD EPYC).", "r²SCAN single point, 42 runs: from 13 s (114 atoms, 4 k-points) to 86 s (190 atoms, 4 k-points) on 16 vCPUs, summing to 23 min.", "r²SCAN DFPT permittivity and Born charges with their ground state (38 atoms, 3×3×3 k-mesh, further k-points of its own for the field's response): 23 s on 16 vCPUs (Intel Xeon).", "phono3py and FourPhonon, phonon Boltzmann transport with three-phonon scattering and randomly sampled four-phonon processes, after a fit of force constants to given forces (38 atoms, 135 three-phonon q-points): 7.2 min on 16 vCPUs (AMD EPYC).", "Together these used 8.1 vCPU-hours."]}}